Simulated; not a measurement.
{"formula": "ZnAu2F8", "space_group": "C2/m", "property": "spin–orbit splittings at the band edges", "method": {"name": "r²SCAN with spin–orbit coupling", "program": "dft", "known_error": "In our tests on 11 semiconductors with no atom heavier than tellurium, r²SCAN's split-off energies were typically 5% under the measured ones (in Carrier and Wei, arXiv:cond-mat/0403409), while its gaps are usually too narrow, and its spin splittings have had only one test against measurement (Sakano et al., arXiv:1205.3005)."}, "notes": ["The bands, and so the gap, were made self-consistent with spin–orbit coupling, with no atom moved.", "The crystal has an inversion, which with time reversal keeps every level twofold, so no band's spins are split.", "Coordinates of k are in the reciprocal axes of the conventional cell.", "The remaining notes are on the crystal's structure and ground state.", "In our tests on compounds of Rh, Ir, Pd, Pt or Au with oxygen or a halogen, the gap in r²SCAN+rVV10 was typically 30 to 50% narrower than HSE06's, which may itself be too wide."], "values": {"r²SCAN_gap_without_the_coupling_eV": 1.96, "r²SCAN_gap_with_the_coupling_eV": 1.91, "valence_top_at": "near k = (0, 0.56, 0.5)", "conduction_bottom_at": "zone-boundary point k = (1, 0, −0.5)", "valence_spin_splitting_meV": 0, "valence_spin_splitting_coefficient_α_eV_Å": 0, "conduction_spin_splitting_meV": 0, "conduction_spin_splitting_coefficient_α_eV_Å": 0}, "structure": {"cell": {"a": 8.926, "b": 6.418, "c": 5.261, "beta": 101.42}, "sites": [["Zn", "2a", 0, 0, 0], ["Au", "4i", 0.3456, 0, 0.7424], ["F", "4i", 0.1254, 0, 0.7337], ["F", "4i", 0.4394, 0, 0.2512], ["F", "8j", 0.1495, 0.1972, 0.2386]], "relaxed_in": "r²SCAN+rVV10", "starting_structure": "a calculated one from the Alexandria database"}, "ground_state": {"method": "r²SCAN+rVV10", "program": "dft", "energy_above_hull_meV_per_atom": 19, "magnetic_order": "none"}, "notes_on_the_results": {"notes": ["Without the coupling, neither edge is a threefold level that lies clear of the other bands, so no split-off energy is given.", "The remaining notes are on the crystal's structure and ground state.", "The crystal lies 19 meV per atom above another structure of this formula, a measured one (COD 1510406) in space group P2_1/c."]}, "run_times": {"this_property": ["r²SCAN single point, 2 runs (11 atoms): 7 s (75 k-points) and 17 s (288 k-points) on 4 vCPUs (AMD EPYC).", "r²SCAN single point with band energies, 3 runs (11 atoms, 75 k-points): from 7 s (bands at 8 k-points) to 15 s (bands at 115 k-points) on 4 vCPUs (AMD EPYC), summing to 33 s.", "r²SCAN+SOC single point with band energies (11 atoms, 75 k-points, with a search for the band edges over many further k-points): 10 s on 16 vCPUs (AMD EPYC).", "Together these used 6.5 vCPU-minutes."]}}